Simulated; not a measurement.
{"formula": "NaAgCu2Se2", "space_group": "P-3m1", "property": "relaxed structure and formation energy", "method": {"name": "r²SCAN", "program": "dft", "known_error": "On compounds other than oxides and halides in our tests, it missed measured formation enthalpies by 0.06 eV per atom and volumes by 1.6% on average. Its competing phases and elements may have used any of our builds. Put on one zero, their energies agreed within 0.13 meV per atom in nine of ten, but about one magnetic run in fifty ended in another state."}, "notes": ["A learned potential took the relaxation's first steps, and DFT finished it. No distortion of lower symmetry was looked for, except any that an order of spins or orbitals brings, so the crystal may be unstable against one.", "The hull is built from a list of measured and predicted phases of these elements, in the same method. Most of those were relaxed by a learned potential and then loosely by DFT, which in a few left the potential's cell as it was.", "In our tests the cohesive energies of 22 transition metals missed by 0.4 eV per atom on average, and a compound carries its elements' errors in proportion.", "The formation energy is relative to bcc Na, fcc Ag, fcc Cu and trigonal Se.", "Our list of phases has no other structure of this formula, so none was compared.", "r²SCAN puts Cu's and Ag's filled d levels too high, so such a compound's gap is typically 0.6 to 1.1 eV too narrow, and can close."], "caution": "Some of these results are doubtful; see the notes after them.", "values": {"formation_energy_eV_per_atom": -0.431, "energy_above_hull_meV_per_atom": 42, "cohesive_energy_eV_per_atom": 3.23, "band_gap_eV": 0.0, "states_at_fermi_level_per_eV_per_atom": 0.007, "unenhanced_sommerfeld_coefficient_mJ_per_K2_per_mol_of_atoms": 0.017, "density_g_per_cm3": 6.11, "volume_Å3_per_atom": 18.82, "magnetic_order": "none", "dimensions_of_bonding": 3, "is_polar": false, "nearest_neighbours_Å": {"Cu–Se": 2.4, "Ag–Cu": 2.8, "Na–Se": 3.06}, "neighbours": {"Na": "6 Se at 3.06 Å [NaSe₆ octahedron, angles 84 to 96°]", "Ag": "6 Cu at 2.80 Å and 6 Se at 3.06 Å", "Cu": "3 Se at 2.40 Å and 3 Ag at 2.80 Å", "Se": "3 Cu at 2.40 Å, 3 Na at 3.06 Å and 3 Ag at 3.06 Å"}, "shortest_distances_of_other_pairs_Å": {"Na–Cu": 3.36, "Cu–Cu": 3.84, "Na–Ag": 3.91}, "lowest_mixture_of_other_formulas": [{"formula": "Na3Cu4Se4", "space_group": "Pbam", "share_of_atoms": 0.611, "formation_energy_eV_per_atom": -0.692, "structure_is_by_analogy": true}, {"formula": "Cu3Se2", "space_group": "P-42_1m", "share_of_atoms": 0.185, "formation_energy_eV_per_atom": -0.191, "structure_is_from": "the Materials Project"}, {"formula": "Ag2Se", "space_group": "P2_12_12_1", "share_of_atoms": 0.111, "formation_energy_eV_per_atom": -0.132, "structure_is_from": "the Materials Project"}, {"formula": "Ag", "share_of_atoms": 0.093}], "energy_above_that_mixture_meV_per_atom": 42}, "structure": {"cell": {"a": 4.086, "c": 7.81}, "sites": [["Na", "1a", 0, 0, 0], ["Ag", "1b", 0, 0, 0.5], ["Cu", "2d", "1/3", "2/3", 0.3058], ["Se", "2d", "1/3", "2/3", 0.7503]], "relaxed_in": "r²SCAN", "before_relaxation": {"source": "a calculated one from the Alexandria database", "space_group": "P-3m1", "cell": {"a": 4.127, "c": 7.901}, "sites": [["Na", "1a", 0, 0, 0], ["Ag", "1b", 0, 0, 0.5], ["Cu", "2d", "1/3", "2/3", 0.3061], ["Se", "2d", "1/3", "2/3", 0.7495]]}}, "notes_on_the_results": {"notes": ["The states at the Fermi level are averaged over about 0.1 eV. The mesh of k-points doesn't resolve so few, so they and the Sommerfeld coefficient are only rough.", "Through its 6 Se, Na shares faces with 2 Ag, edges with 6 Na and 6 Cu, and corners with 12 Ag and 6 Cu. Through its 6 Se, Ag shares faces with 2 Na, edges with 6 Ag and 6 Cu, and corners with 12 Na and 6 Cu. Through its 3 Se, Cu shares edges with 3 Na and 3 Ag, and corners with 3 Na, 3 Ag and 6 Cu (Cu–Se–Cu 117°).", "No lower state came from starting with parallel spins.", "It has no gap, as the valence and conduction bands overlap, by at least 0.07 eV."]}, "run_times": {"relaxation_and_ground_state": ["The learned potential PET-MAD, first guess at the structure, which DFT may not use (6 atoms): 9 s on 4 vCPUs (Intel Xeon).", "r²SCAN single point, 5 runs (6 atoms): from 6 s (375 k-points, light settings) to 15 s (375 k-points, spin-polarised, light settings) on 4 vCPUs (Intel Xeon), summing to 52 s.", "r²SCAN relaxation (6 atoms, 405 k-points, 5 steps): 13 s on 4 vCPUs (Intel Xeon).", "r²SCAN single point with band energies, 2 runs (6 atoms, 450 k-points): 11 s (bands at 17 k-points) and 24 s (bands at 257 k-points) on 4 vCPUs (Intel Xeon).", "r²SCAN single point with band energies (6 atoms, 450 k-points, bands at 798 k-points): 16 s on 16 vCPUs (Intel Xeon).", "Together these used 12 vCPU-minutes."]}}